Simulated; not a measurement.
{"formula": "Ba4SnP4", "space_group": "P4_2/nmc", "property": "relaxed structure and formation energy", "method": {"name": "r²SCAN+rVV10", "program": "dft", "known_error": "On compounds with a large volume per atom in our tests, it missed measured formation enthalpies by 0.06 eV per atom and volumes by 1.7% on average. Its competing phases and elements may have used any of our builds. Put on one zero, their energies agreed within 0.13 meV per atom in nine of ten, but about one magnetic run in fifty ended in another state."}, "notes": ["A learned potential took the relaxation's first steps, and DFT finished it. No distortion of lower symmetry was looked for, except any that an order of spins or orbitals brings, so the crystal may be unstable against one.", "The values with spin–orbit coupling rest on a further run, with no atom moved. All the others leave it out.", "The hull is built from a list of measured and predicted phases of these elements, in the same method. Most of those were relaxed by a learned potential and then loosely by DFT, which in a few left the potential's cell as it was.", "The formation energy is relative to bcc Ba, grey Sn and black P (measured enthalpies usually start from red P or else from white P, which lies higher).", "Our list of phases has no other structure of this formula, so none was compared."], "caution": "Some of these results are doubtful; see the notes after them.", "values": {"formation_energy_eV_per_atom": -1.112, "energy_above_hull_meV_per_atom": 32, "cohesive_energy_eV_per_atom": 4.06, "band_gap_eV": 0.63, "gap_is_direct": true, "least_direct_gap_eV": 0.63, "density_g_per_cm3": 4.45, "volume_Å3_per_atom": 32.81, "magnetic_order": "none", "formation_energy_with_spin_orbit_eV_per_atom": -1.112, "band_gap_with_spin_orbit_eV": 0.61, "least_direct_gap_with_spin_orbit_eV": 0.61, "dimensions_of_bonding": 3, "is_polar": false, "nearest_neighbours_Å": {"Sn–P": 2.54, "Ba–P": 3.24}, "neighbours": {"Ba": "6 P at 3.24 to 3.70 Å and 1 Sn at 3.37 Å [BaP₆ octahedron, uneven bonds, angles 71 to 100°]", "Sn": "4 P at 2.54 Å [SnP₄ tetrahedron]", "P": "1 Sn at 2.54 Å and 6 Ba at 3.24 to 3.70 Å"}, "lowest_mixture_of_other_formulas": [{"formula": "Ba3SnP3", "space_group": "P2_1/c", "share_of_atoms": 0.778, "formation_energy_eV_per_atom": -1.116, "structure_is_from": "the Materials Project"}, {"formula": "Ba5P4", "space_group": "Cmce", "share_of_atoms": 0.125, "formation_energy_eV_per_atom": -1.291, "structure_is_from": "the Materials Project"}, {"formula": "Ba3P4", "space_group": "Fdd2", "share_of_atoms": 0.097, "formation_energy_eV_per_atom": -1.186, "structure_is_from": "the Materials Project"}], "energy_above_that_mixture_meV_per_atom": 32}, "structure": {"origin_choice": 2, "cell": {"a": 9.259, "c": 6.888}, "sites": [["Ba", "8g", 0.25, 0.021, 0.5767], ["Sn", "2a", 0.75, 0.25, 0.75], ["P", "8g", 0.25, 0.5231, 0.0434]], "relaxed_in": "r²SCAN+rVV10", "before_relaxation": {"source": "a calculated one from the Alexandria database", "space_group": "P4_2/nmc", "origin_choice": 2, "cell": {"a": 9.321, "c": 6.991}, "sites": [["Ba", "8g", 0.25, 0.0205, 0.5793], ["Sn", "2a", 0.75, 0.25, 0.75], ["P", "8g", 0.25, 0.5232, 0.0419]]}}, "notes_on_the_results": {"notes": ["With a gap as narrow as this crystal's, r²SCAN+rVV10 can put the wrong valley lowest, as it does in Ge.", "Through its 6 P, Ba shares a face with 1 Sn, edges with 12 Ba, and corners with 6 Ba (Ba–P–Ba 166°) and 3 Sn. Through its 4 P, Sn shares faces with 4 Ba, and corners with 12 Ba.", "No moments survive from a start with parallel spins.", "The band gap is direct, at Γ.", "At its size, the gap in r²SCAN+rVV10 is typically 20 to 40% too narrow, by our tests, and can be under half the real one."]}, "run_times": {"relaxation_and_ground_state": ["The learned potential PET-MAD, first guess at the structure, which DFT may not use (18 atoms): 12 s on 4 vCPUs (Intel Xeon).", "r²SCAN+rVV10 single point, 3 runs (18 atoms): from 15 s (24 k-points) to 21 s (16 k-points, spin-polarised) on 4 vCPUs (AMD EPYC), summing to 56 s.", "r²SCAN+rVV10 relaxation (18 atoms, 54 k-points, 5 steps): 12 s on 16 vCPUs (AMD EPYC).", "r²SCAN+rVV10 single point with band energies (18 atoms, 54 k-points, bands at 43 k-points): 13 s on 16 vCPUs (AMD EPYC).", "r²SCAN+rVV10 single point with band energies (18 atoms, 54 k-points, bands at 3 k-points): 19 s on 4 vCPUs (AMD EPYC).", "r²SCAN+rVV10+SOC single point with band energies (18 atoms, 24 k-points, bands at 11 k-points): 18 s on 16 vCPUs (AMD EPYC).", "Together these used 17 vCPU-minutes."]}}